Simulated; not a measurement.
{"formula": "KTl2TiCl6", "space_group": "P-1", "property": "band gap", "method": {"name": "HSE06, without phonons or spin–orbit coupling, but for the values that name the coupling", "program": "dft", "known_error": "In our tests on 44 magnetic insulators of 3d metals, HSE06 missed the measured gap, mostly an edge of absorption, by 0.7 eV on average, and was usually too wide."}, "notes": ["The least direct gap is taken within one spin.", "Excitations within a partly filled d shell can absorb light far below this gap.", "That is with the moments along c, and is only an estimate, since a magnet's band edges may be other states in the two methods.", "Coordinates of k are in the reciprocal axes of the conventional cell.", "The remaining notes are on the crystal's structure and ground state.", "r²SCAN+U+rVV10 can choose the wrong magnetic order, or give one to a crystal that really has none.", "A U can give moments to a compound with one d electron that really has none, as it does the metal SrVO₃, and VO₂, whose ions really pair.", "With a U, an order of the d orbitals can distort a crystal far more than it really does."], "caution": "The crystal's structure or ground state is in some doubt; see the notes after the results.", "structure": {"cell": {"a": 6.966, "b": 7.132, "c": 7.137, "alpha": 66.32, "beta": 66.06, "gamma": 66.57}, "sites": [["K", "1a", 0, 0, 0], ["Tl", "2i", 0.2546, 0.269, 0.2526], ["Ti", "1h", 0.5, 0.5, 0.5], ["Cl", "2i", 0.1851, 0.6866, 0.361], ["Cl", "2i", 0.294, 0.6366, 0.8128], ["Cl", "2i", 0.3704, 0.1872, 0.6893]], "relaxed_in": "r²SCAN+U+rVV10 (U = 1.4 eV on Ti)", "starting_structure": "a calculated one from the Alexandria database"}, "values": {"band_gap_eV": 2.56, "gap_type": "indirect", "valence_top_at": "zone-boundary point k = (0.5, 0.5, 0.5)", "conduction_bottom_at": "Γ", "least_direct_gap_eV": 2.74, "least_direct_gap_at": "zone-boundary point k = (0.5, 0, 0)", "band_gap_with_spin_orbit_eV": 2.55, "sizes_of_the_largest_moments_within_atomic_spheres_μB": {"Ti": 0.82}}, "ground_state": {"method": "r²SCAN+U+rVV10", "program": "dft", "energy_above_hull_meV_per_atom": 15, "band_gap_eV": 1.63, "band_gap_with_spin_orbit_eV": 1.62, "magnetic_order": "ferromagnetic", "kind_of_order_is_decided_in_this_method": false}, "notes_on_the_results": {"notes": ["Both edges belong to the majority spin.", "The gap with spin–orbit coupling is HSE06's, less the 0.01 eV that the coupling takes from the gap in r²SCAN+U+rVV10 on this structure.", "The remaining notes are on the crystal's structure and ground state.", "The crystal's relaxation began in space group R3 with 10 atoms in the primitive cell, and didn't keep that symmetry.", "The magnetic order is undecided, since the lowest states are too close to rank with confidence.", "The gap depends on the order: in r²SCAN+U+rVV10 and on the same k-points, another state, with opposed spins and no net moment, has a gap that is 0.18 eV wider."]}, "run_times": {"this_property": ["HSE06 single point with band energies (10 atoms, 3×3×3 k-mesh, bands at 10 k-points, spin-polarised): 67 s on 16 vCPUs (Intel Xeon)."]}}